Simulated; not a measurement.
{"formula": "WRu3", "space_group": "P6_3/mmc", "property": "band gap", "method": {"name": "HSE06, without phonons or spin–orbit coupling", "program": "dft", "known_error": "In our tests HSE06 closed several narrow gaps, of up to 0.3 eV, and an optical one of 0.75 eV. A zero can also be false where the real crystal has a lower symmetry."}, "structure": {"cell": {"a": 5.468, "c": 4.338}, "sites": [["W", "2c", "1/3", "2/3", 0.25], ["Ru", "6h", 0.8333, 0.6666, 0.25]], "relaxed_in": "r²SCAN", "starting_structure": "a calculated one from the Materials Project"}, "values": {"band_gap_eV": 0.0, "band_gap_with_spin_orbit_eV": null}, "ground_state": {"method": "r²SCAN", "program": "dft", "energy_above_hull_meV_per_atom": 0, "band_gap_eV": 0.0, "band_gap_with_spin_orbit_eV": 0.0, "magnetic_order": "none"}, "notes_on_the_results": {"notes": ["HSE06 with spin–orbit coupling wasn't run, since so plain a metal would have no gap with it either."]}, "run_times": {"this_property": ["HSE06 single point with band energies (8 atoms, 150 k-points, bands at 7 k-points): 82 s on 16 vCPUs (AMD EPYC)."]}}